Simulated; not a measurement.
{"formula": "Cr6NiIr5", "space_group": "Immm", "property": "altermagnetism and spin splitting", "method": {"name": "r²SCAN", "program": "dft", "known_error": "Its classing of a given order agreed with a second analysis for all 137 antiferromagnets in our tests, so it is as sure as the calculated order and structure."}, "notes": ["The values leave out spin–orbit coupling.", "The remaining notes are on the crystal's structure and ground state.", "r²SCAN puts the magnetic metals Cr, Fe and Co too low in energy beside many of their compounds, so one that has been made can seem unstable, most of all where that element is among its competing phases.", "r²SCAN can give a metal moments that are too large, or that the real one lacks, and can choose the wrong order.", "r²SCAN's large moments on Cr made several metals' volumes over 5% too large in our tests."], "values": {"is_altermagnet": false, "largest_spin_moment_within_a_sphere_μB": 2.61, "best_other_order_less_best_altermagnet_meV_per_magnetic_atom": -197}, "structure": {"cell": {"a": 3.795, "b": 7.398, "c": 11.37}, "sites": [["Cr", "4g", 0, 0.2473, 0], ["Cr", "8l", 0, 0.251, 0.3349], ["Ni", "2b", 0, 0.5, 0.5], ["Ir", "2c", 0.5, 0.5, 0], ["Ir", "4i", 0, 0, 0.1608], ["Ir", "4j", 0.5, 0, 0.331]], "relaxed_in": "r²SCAN", "starting_structure": "a calculated one from the Alexandria database"}, "ground_state": {"method": "r²SCAN", "program": "dft", "energy_above_hull_meV_per_atom": 6, "magnetic_order": "antiferromagnetic"}, "notes_on_the_results": {"notes": ["In the calculated order, spins are opposed in all of the Cr1–Cr2 pairs at 2.67 Å and in all of the Cr2–Cr2 pairs at 2.71 Å. An element's sites are numbered as they come in the structure. The real crystal's pattern can be another.", "It isn't an altermagnet, since a translation takes one spin's atoms to the other's, which makes the two spins' bands the same at every k-point. Of the orders that were searched, the best altermagnet lies 197 meV per Cr higher. That compares the best order of each sort on the structure and k-points of the search's rougher runs, and so leaves out what each gains by relaxing."]}}